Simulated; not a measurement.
{"formula": "Ni2P", "space_group": "Fm-3m", "property": "plasma frequency and Fermi velocity", "method": {"name": "r²SCAN", "program": "The DFT code and BoltzTraP2 26.3.1", "known_error": "In our tests on 28 metals, its plasma frequencies missed the measured ones by 13% in the median and were mostly too high, most of all in the magnets Fe and FeSn, at 1.7 and 2.6 times the measured."}, "notes": ["BoltzTraP2 interpolated the bands from 195 irreducible k-points. The sums over the Fermi surface are at 300 K, without spin–orbit coupling. The plasma frequency is Drude's, unscreened. All electrons are taken to have one mean free path λ, which isn't calculated. Correlations that make electrons heavier are left out."], "values": {"plasma_frequency_eV": 6.78, "rms_fermi_velocity_1e5_m_per_s": 5.23, "resistivity_times_mean_free_path_1e-16_ohm_m2": 5.84}, "structure": {"cell": {"a": 5.202}, "sites": [["Ni", "8c", 0.25, 0.25, 0.25], ["P", "4a", 0, 0, 0]], "relaxed_in": "r²SCAN", "starting_structure": "a calculated one from the Alexandria database"}, "ground_state": {"method": "r²SCAN", "program": "dft", "energy_above_hull_meV_per_atom": 0, "magnetic_order": "none"}, "notes_on_the_results": {"notes": ["On their own k-mesh, these sums have 0.76 states per eV and atom at the Fermi level."]}, "run_times": {"this_property": ["r²SCAN single point with band energies, 3 runs (3 atoms, 11×11×11 k-mesh): from 5 s (bands at 73 k-points) to 6 s (bands at 320 k-points) on 4 vCPUs (AMD EPYC), summing to 16 s.", "BoltzTraP2, band interpolation and Boltzmann transport, 2 runs (3 atoms, 3 bands): 10 s (73 irreducible k-points) and 10 s (195 irreducible k-points) on 4 vCPUs (AMD EPYC).", "Together these used 2.4 vCPU-minutes."]}}